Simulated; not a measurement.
{"material": "monolayer TiS₃ on NbC(100)", "family": "contacts to monolayer semiconductors", "design": {"channel": "TiS3", "contact": "NbC", "face": null}, "system": "monolayer TiS₃ on NbC(100)", "channel": "TiS₃", "contact": "NbC", "contact_structure": "rock salt", "contact_face": "(100)", "method": "One unstrained sheet on a slab of the contact, relaxed in r²SCAN+rVV10 by our DFT code, with 0.1 eV of Gaussian smearing, from a structure that the learned potential PET-MAD had chosen and relaxed. The free sheet's HSE06 band edges, with spin–orbit shifts from r²SCAN in VASP, are placed by the electrostatic potential at the sheet's innermost atoms. The values are the cells' weighted mean.", "check_against_measurements": {"summary": "Against published spectra of 18 monolayers on clean conductors (such as those of Bruix et al.), hole barriers were 0.20 eV off (root mean square, and 0.64 at worst), and the change from one channel to another 0.13 eV off, while three monolayer transistors' electron barriers (Xing et al. and Liu et al.) were 0.16 to 0.63 eV under the calculated ones. The change from one contact to another is much less sure: in those spectra it was 0.23 eV off, no better than predicting no change (0.20), and in devices, mostly of thicker flakes that were calculated as one sheet, it was 0.34 eV off against 0.42, a gain that rests on one laboratory's series, with only 5 of 14 large calculated changes measured at half their size or more. One more measured contact gave no result, as its relaxation didn't settle. A later comparison, with one spectrum each of MoSSe, WSSe, PtTe₂, phosphorene, arsenene and PbI₂ (such as that of Sakano et al.), was worse: their hole barriers were 0.38 eV off (0.73 for phosphorene), and a change of channel 0.41 eV, against 0.73 for predicting none. Beyond those, only the dichalcogenides of Mo and W, PtSe₂, InSe and GaSe were compared. The other properties, the metallic compounds and most of the other contacts weren't.", "properties": {"electron barrier": {"bar": "missed, with an error of 0.23 eV in a change of contact in spectra, against 0.20 for predicting no change, though it met the bar in devices and, over all the spectra, for a change of channel", "least_change_taken_as_resolved": "0.45 eV"}, "hole barrier": {"bar": "missed, with an error of 0.23 eV in a change of contact in spectra, against 0.20 for predicting no change, though it met the bar in devices and, over all the spectra, for a change of channel", "least_change_taken_as_resolved": "0.45 eV"}}, "failed": {"a barrier's change between two contacts, against spectra": "an error in a change of 0.23 eV, against a bar of 0.40 and 0.20 for predicting no change, though it beat that against devices"}}, "limits": "This is an ideal, clean and static contact to an undoped sheet, unlike a metal that is evaporated straight onto one. The free sheet's edges are moved rigidly, which leaves out the contact's screening of the gap and the mixing of their states. Barriers read from transistors can be far lower. Only pure Fe, Co and Ni have spin, and no charge density wave is looked for, though a contact's free top layer can relax into one. The sheet can shift one thin slab's work function by up to about 0.3 eV.", "caution": "Some of these results are doubtful; see the notes after them.", "definitions": "The electron barrier is the sheet's conduction edge less the Fermi level, and the hole barrier the Fermi level less its valence edge. The spacing is between the two facing planes of atoms. The work of separation parts the two without letting either relax.", "free_sheet": {"structure": "ZrSe₃ type", "lattice_A": [3.401, 5.006], "ionisation_energy_eV": 5.817, "electron_affinity_eV": 4.702}, "values": {"electron_barrier_eV": 0.107, "hole_barrier_eV": 1.008, "work_function_of_slab_underside_eV": 3.713, "vacuum_level_change_on_adding_sheet_eV": 1.164, "rigid_work_of_separation_J_per_m2": 0.861, "spacing_between_outer_planes_A": 2.948}, "cells": [{"contact_thickness": "4 planes", "contact_strains": [0.0197, 0.0006], "area_A2": 102.15, "weight": 0.5, "values": {"electron_barrier_eV": 0.125, "hole_barrier_eV": 0.991, "work_function_of_slab_underside_eV": 3.695, "vacuum_level_change_on_adding_sheet_eV": 1.196, "rigid_work_of_separation_J_per_m2": 0.83, "spacing_between_outer_planes_A": 2.967}, "largest_force_eV_per_A": 0.03, "structure_from_learned_potential": {"cell_A": [[0.0, 10.012, 0.0], [-10.203, 0.0, 0.0], [0.0, 0.0, 29.447]], "symbols": ["Ti", "Ti", "S", "S", "S", "S", "S", "S", "Ti", "Ti", "S", "S", "S", "S", "S", "S", "Ti", "Ti", "S", "S", "S", "S", "S", "S", "Ti", "Ti", "S", "S", "S", "S", "S", "S", "Ti", "Ti", "S", "S", "S", "S", "S", "S", "Ti", "Ti", "S", "S", "S", "S", "S", "S", "Nb", "Nb", "Nb", "Nb", "Nb", "Nb", "Nb", "Nb", "Nb", "Nb", "C", "C", "C", "C", "C", "C", "C", "C", "C", "C", "Nb", "Nb", "Nb", "Nb", "Nb", "Nb", "Nb", "Nb", "Nb", "Nb", "C", "C", "C", "C", "C", "C", "C", "C", "C", "C", "Nb", "Nb", "Nb", "Nb", "Nb", "Nb", "Nb", "Nb", "Nb", "Nb", "C", "C", "C", "C", "C", "C", "C", "C", "C", "C", "Nb", "Nb", "Nb", "Nb", "Nb", "Nb", "Nb", "Nb", "Nb", "Nb", "C", "C", "C", "C", "C", "C", "C", "C", "C", "C"], "positions_A": [[-8.605, 6.912, 20.942], [-6.961, 9.341, 18.272], [-8.953, 8.427, 16.794], [-6.909, 7.919, 22.436], [-8.566, 10.425, 16.798], [-6.879, 10.959, 22.447], [-8.553, 9.452, 20.137], [-6.898, 6.918, 19.154], [-8.582, 11.971, 20.961], [-6.853, 14.432, 18.236], [-8.444, 13.599, 16.468], [-6.881, 12.994, 22.424], [-8.587, 15.591, 16.901], [-6.9, 15.897, 22.415], [-8.578, 14.424, 19.994], [-6.917, 11.94, 19.15], [-5.203, 6.931, 20.928], [-3.468, 9.387, 18.374], [-5.741, 8.335, 16.389], [-3.521, 7.93, 22.436], [-5.202, 10.266, 16.853], [-3.498, 10.939, 22.426], [-5.242, 9.416, 20.038], [-3.513, 6.947, 19.104], [-5.194, 11.956, 20.921], [-3.45, 14.448, 18.196], [-5.085, 13.269, 16.885], [-3.498, 12.976, 22.415], [-5.188, 15.281, 16.49], [-3.512, 15.905, 22.41], [-5.153, 14.462, 19.98], [-3.485, 11.927, 19.157], [-1.821, 6.926, 20.946], [-0.018, 9.45, 18.493], [-2.47, 8.557, 16.312], [-0.111, 7.915, 22.446], [-1.71, 10.36, 16.956], [-0.087, 10.948, 22.444], [-1.81, 9.425, 20.12], [-0.136, 6.959, 19.165], [-1.787, 11.954, 20.95], [-0.069, 14.461, 18.226], [-1.652, 13.439, 16.616], [-0.096, 12.984, 22.439], [-1.795, 15.501, 16.602], [-0.111, 15.893, 22.406], [-1.776, 14.455, 19.972], [-0.09, 11.954, 19.159], [-3.049, 9.006, 13.685], [-2.019, 5.995, 13.66], [-1.057, 2.993, 13.654], [0.012, 0.006, 13.612], [-6.125, 8.033, 13.692], [-5.1, 5.038, 13.674], [-4.107, 2.008, 13.619], [-9.177, 7.011, 13.625], [-8.176, 3.991, 13.67], [-7.154, 1.005, 13.613], [-9.204, 1.986, 13.793], [-8.157, 9.018, 13.781], [-7.151, 6.013, 13.816], [-6.134, 2.989, 13.808], [-2.051, 1.007, 13.81], [-0.977, 7.993, 13.78], [-10.202, 4.999, 13.808], [-5.093, 0.016, 13.772], [-4.062, 7.002, 13.804], [-3.083, 4.003, 13.794], [-2.041, 1.001, 11.49], [-1.02, 8.01, 11.49], [-10.203, 5.006, 11.49], [-9.183, 2.002, 11.49], [-5.102, 0.0, 11.49], [-4.081, 7.008, 11.49], [-3.061, 4.005, 11.49], [-8.162, 9.011, 11.49], [-7.142, 6.007, 11.49], [-6.122, 3.004, 11.49], [-8.162, 4.005, 11.564], [-7.142, 1.001, 11.564], [-6.122, 8.01, 11.564], [-5.102, 5.006, 11.564], [-1.02, 3.004, 11.564], [-10.203, 0.0, 11.564], [-9.183, 7.008, 11.564], [-4.081, 2.002, 11.564], [-3.061, 9.011, 11.564], [-2.041, 6.007, 11.564], [-1.02, 3.004, 9.348], [-10.203, 0.0, 9.348], [-9.183, 7.008, 9.348], [-8.162, 4.005, 9.348], [-4.081, 2.002, 9.348], [-3.061, 9.011, 9.348], [-2.041, 6.007, 9.348], [-7.142, 1.001, 9.348], [-6.122, 8.01, 9.348], [-5.102, 5.006, 9.348], [-7.142, 6.007, 9.252], [-6.122, 3.004, 9.252], [-5.102, 0.0, 9.252], [-4.081, 7.008, 9.252], [0.0, 5.006, 9.252], [-9.183, 2.002, 9.252], [-8.162, 9.011, 9.252], [-3.061, 4.005, 9.252], [-2.041, 1.001, 9.252], [-1.02, 8.01, 9.252], [0.0, 5.006, 7.203], [-9.183, 2.002, 7.203], [-8.162, 9.011, 7.203], [-7.142, 6.007, 7.203], [-3.061, 4.005, 7.203], [-2.041, 1.001, 7.203], [-1.02, 8.01, 7.203], [-6.122, 3.004, 7.203], [-5.102, 0.0, 7.203], [-4.081, 7.008, 7.203], [-6.122, 8.01, 7.0], [-5.102, 5.006, 7.0], [-4.081, 2.002, 7.0], [-3.061, 9.011, 7.0], [-9.183, 7.008, 7.0], [-8.162, 4.005, 7.0], [-7.142, 1.001, 7.0], [-2.041, 6.007, 7.0], [-1.02, 3.004, 7.0], [-10.203, 0.0, 7.0]]}, "structure_after_dft": {"cell_A": [[0.0, 10.012, 0.0], [-10.203, 0.0, 0.0], [0.0, 0.0, 29.447]], "symbols": ["Ti", "Ti", "S", "S", "S", "S", "S", "S", "Ti", "Ti", "S", "S", "S", "S", "S", "S", "Ti", "Ti", "S", "S", "S", "S", "S", "S", "Ti", "Ti", "S", "S", "S", "S", "S", "S", "Ti", "Ti", "S", "S", "S", "S", "S", "S", "Ti", "Ti", "S", "S", "S", "S", "S", "S", "Nb", "Nb", "Nb", "Nb", "Nb", "Nb", "Nb", "Nb", "Nb", "Nb", "C", "C", "C", "C", "C", "C", "C", "C", "C", "C", "Nb", "Nb", "Nb", "Nb", "Nb", "Nb", "Nb", "Nb", "Nb", "Nb", "C", "C", "C", "C", "C", "C", "C", "C", "C", "C", "Nb", "Nb", "Nb", "Nb", "Nb", "Nb", "Nb", "Nb", "Nb", "Nb", "C", "C", "C", "C", "C", "C", "C", "C", "C", "C", "Nb", "Nb", "Nb", "Nb", "Nb", "Nb", "Nb", "Nb", "Nb", "Nb", "C", "C", "C", "C", "C", "C", "C", "C", "C", "C"], "positions_A": [[-8.832, 7.113, 20.868], [-7.185, 9.601, 18.241], [-8.984, 8.59, 16.776], [-7.145, 8.132, 22.366], [-8.85, 10.629, 16.709], [-7.113, 11.124, 22.405], [-8.849, 9.636, 20.023], [-7.124, 7.112, 19.099], [-8.813, 12.137, 20.901], [-7.064, 14.634, 18.219], [-8.632, 13.703, 16.502], [-7.102, 13.16, 22.382], [-8.796, 15.722, 16.791], [-7.129, 16.109, 22.37], [-8.793, 14.614, 19.963], [-7.128, 12.122, 19.11], [-5.426, 7.116, 20.875], [-3.781, 9.599, 18.246], [-5.643, 8.55, 16.627], [-3.745, 8.132, 22.376], [-5.456, 10.588, 16.726], [-3.714, 11.118, 22.387], [-5.468, 9.608, 19.996], [-3.737, 7.115, 19.067], [-5.419, 12.13, 20.884], [-3.662, 14.628, 18.2], [-5.311, 13.481, 16.888], [-3.708, 13.153, 22.374], [-5.351, 15.491, 16.496], [-3.723, 16.107, 22.373], [-5.378, 14.648, 19.97], [-3.712, 12.118, 19.124], [-2.039, 7.116, 20.874], [-0.345, 9.612, 18.303], [-2.306, 8.726, 16.481], [-0.341, 8.126, 22.374], [-2.018, 10.702, 16.927], [-0.318, 11.116, 22.389], [-2.067, 9.596, 20.011], [-0.351, 7.124, 19.089], [-2.008, 12.132, 20.886], [-0.272, 14.635, 18.198], [-1.865, 13.604, 16.63], [-0.31, 13.152, 22.395], [-1.973, 15.656, 16.59], [-0.324, 16.103, 22.356], [-1.983, 14.634, 19.956], [-0.295, 12.137, 19.108], [-3.036, 9.004, 13.68], [-2.029, 6.005, 13.68], [-1.045, 2.999, 13.665], [0.016, 0.007, 13.639], [-6.11, 8.034, 13.678], [-5.113, 5.026, 13.688], [-4.096, 2.001, 13.644], [-9.168, 7.009, 13.666], [-8.178, 3.978, 13.683], [-7.144, 1.002, 13.645], [-9.193, 2.0, 13.742], [-8.147, 9.018, 13.752], [-7.149, 6.015, 13.765], [-6.13, 2.998, 13.772], [-2.04, 1.004, 13.77], [-0.994, 8.001, 13.753], [-10.211, 5.002, 13.755], [-5.089, -0.001, 13.739], [-4.072, 7.015, 13.766], [-3.081, 4.008, 13.752], [-2.041, 1.001, 11.502], [-1.02, 8.01, 11.502], [-10.203, 5.006, 11.502], [-9.183, 2.002, 11.502], [-5.102, 0.0, 11.502], [-4.081, 7.008, 11.502], [-3.061, 4.005, 11.502], [-8.162, 9.011, 11.502], [-7.142, 6.007, 11.502], [-6.122, 3.004, 11.502], [-8.162, 4.005, 11.6], [-7.142, 1.001, 11.6], [-6.122, 8.01, 11.6], [-5.102, 5.006, 11.6], [-1.02, 3.004, 11.6], [-10.203, 0.0, 11.6], [-9.183, 7.008, 11.6], [-4.081, 2.002, 11.6], [-3.061, 9.011, 11.6], [-2.041, 6.007, 11.6], [-1.02, 3.004, 9.384], [-10.203, 0.0, 9.384], [-9.183, 7.008, 9.384], [-8.162, 4.005, 9.384], [-4.081, 2.002, 9.384], [-3.061, 9.011, 9.384], [-2.041, 6.007, 9.384], [-7.142, 1.001, 9.384], [-6.122, 8.01, 9.384], [-5.102, 5.006, 9.384], [-7.142, 6.007, 9.262], [-6.122, 3.004, 9.262], [-5.102, 0.0, 9.262], [-4.081, 7.008, 9.262], [0.0, 5.006, 9.262], [-9.183, 2.002, 9.262], [-8.162, 9.011, 9.262], [-3.061, 4.005, 9.262], [-2.041, 1.001, 9.262], [-1.02, 8.01, 9.262], [0.0, 5.006, 7.226], [-9.183, 2.002, 7.226], [-8.162, 9.011, 7.226], [-7.142, 6.007, 7.226], [-3.061, 4.005, 7.226], [-2.041, 1.001, 7.226], [-1.02, 8.01, 7.226], [-6.122, 3.004, 7.226], [-5.102, 0.0, 7.226], [-4.081, 7.008, 7.226], [-6.122, 8.01, 7.07], [-5.102, 5.006, 7.07], [-4.081, 2.002, 7.07], [-3.061, 9.011, 7.07], [-9.183, 7.008, 7.07], [-8.162, 4.005, 7.07], [-7.142, 1.001, 7.07], [-2.041, 6.007, 7.07], [-1.02, 3.004, 7.07], [-10.203, 0.0, 7.07]]}}, {"contact_thickness": "5 planes", "contact_strains": [0.0197, 0.0006], "area_A2": 102.15, "weight": 0.5, "values": {"electron_barrier_eV": 0.089, "hole_barrier_eV": 1.026, "work_function_of_slab_underside_eV": 3.732, "vacuum_level_change_on_adding_sheet_eV": 1.132, "rigid_work_of_separation_J_per_m2": 0.892, "spacing_between_outer_planes_A": 2.929}, "largest_force_eV_per_A": 0.036, "structure_from_learned_potential": {"cell_A": [[0.0, 10.012, 0.0], [-10.203, 0.0, 0.0], [0.0, 0.0, 31.691]], "symbols": ["Ti", "Ti", "S", "S", "S", "S", "S", "S", "Ti", "Ti", "S", "S", "S", "S", "S", "S", "Ti", "Ti", "S", "S", "S", "S", "S", "S", "Ti", "Ti", "S", "S", "S", "S", "S", "S", "Ti", "Ti", "S", "S", "S", "S", "S", "S", "Ti", "Ti", "S", "S", "S", "S", "S", "S", "Nb", "Nb", "Nb", "Nb", "Nb", "Nb", "Nb", "Nb", "Nb", "Nb", "C", "C", "C", "C", "C", "C", "C", "C", "C", "C", "Nb", "Nb", "Nb", "Nb", "Nb", "Nb", "Nb", "Nb", "Nb", "Nb", "C", "C", "C", "C", "C", "C", "C", "C", "C", "C", "Nb", "Nb", "Nb", "Nb", "Nb", "Nb", "Nb", "Nb", "Nb", "Nb", "C", "C", "C", "C", "C", "C", "C", "C", "C", "C", "Nb", "Nb", "Nb", "Nb", "Nb", "Nb", "Nb", "Nb", "Nb", "Nb", "C", "C", "C", "C", "C", "C", "C", "C", "C", "C", "Nb", "Nb", "Nb", "Nb", "Nb", "Nb", "Nb", "Nb", "Nb", "Nb", "C", "C", "C", "C", "C", "C", "C", "C", "C", "C"], "positions_A": [[-12.153, 9.049, 23.164], [-10.386, 11.67, 20.515], [-12.148, 10.745, 19.095], [-10.47, 10.038, 24.691], [-11.608, 12.677, 18.632], [-10.44, 13.079, 24.679], [-12.106, 11.59, 22.282], [-10.428, 9.071, 21.392], [-12.143, 14.075, 23.173], [-10.495, 16.589, 20.479], [-12.162, 15.745, 18.732], [-10.448, 15.114, 24.662], [-12.266, 17.754, 19.135], [-10.468, 18.015, 24.662], [-12.192, 16.556, 22.223], [-10.447, 14.093, 21.399], [-8.764, 9.034, 23.204], [-7.124, 11.553, 20.744], [-8.785, 10.58, 19.043], [-7.058, 10.052, 24.687], [-8.398, 12.578, 19.047], [-7.034, 13.084, 24.691], [-8.797, 11.549, 22.383], [-7.051, 9.054, 21.401], [-8.74, 14.093, 23.188], [-7.081, 16.558, 20.469], [-8.765, 15.424, 19.136], [-7.035, 15.119, 24.653], [-8.905, 17.418, 18.712], [-7.051, 18.027, 24.682], [-8.767, 16.593, 22.237], [-7.005, 14.05, 21.409], [-5.356, 9.051, 23.193], [-3.674, 11.624, 20.617], [-5.44, 10.655, 19.199], [-3.647, 10.058, 24.671], [-4.673, 12.457, 18.557], [-3.625, 13.069, 24.679], [-5.332, 11.579, 22.366], [-3.658, 9.085, 21.398], [-5.322, 14.079, 23.191], [-3.698, 16.576, 20.442], [-5.354, 15.521, 18.843], [-3.634, 15.106, 24.658], [-5.498, 17.581, 18.86], [-3.648, 18.034, 24.655], [-5.367, 16.564, 22.216], [-3.628, 14.064, 21.349], [-3.04, 9.008, 15.868], [-2.042, 5.981, 15.924], [-1.022, 2.983, 15.941], [0.009, 0.0, 15.863], [-6.09, 8.024, 15.904], [-5.125, 5.024, 15.911], [-4.099, 2.016, 15.936], [-9.173, 7.032, 15.921], [-8.173, 4.008, 15.875], [-7.156, 0.998, 15.861], [-9.189, 1.993, 16.03], [-8.141, 9.024, 16.045], [-7.144, 6.012, 16.056], [-6.166, 3.018, 16.028], [-2.05, 0.983, 16.017], [-1.009, 8.021, 16.06], [-10.195, 4.998, 16.064], [-5.093, -0.008, 16.059], [-4.06, 7.007, 16.044], [-3.08, 4.008, 16.053], [-2.041, 1.001, 13.763], [-1.02, 8.01, 13.763], [-10.203, 5.006, 13.763], [-9.183, 2.002, 13.763], [-5.102, 0.0, 13.763], [-4.081, 7.008, 13.763], [-3.061, 4.005, 13.763], [-8.162, 9.011, 13.763], [-7.142, 6.007, 13.763], [-6.122, 3.004, 13.763], [-8.162, 4.005, 13.798], [-7.142, 1.001, 13.798], [-6.122, 8.01, 13.798], [-5.102, 5.006, 13.798], [-1.02, 3.004, 13.798], [-10.203, 0.0, 13.798], [-9.183, 7.008, 13.798], [-4.081, 2.002, 13.798], [-3.061, 9.011, 13.798], [-2.041, 6.007, 13.798], [-1.02, 3.004, 11.529], [-10.203, 0.0, 11.529], [-9.183, 7.008, 11.529], [-8.162, 4.005, 11.529], [-4.081, 2.002, 11.529], [-3.061, 9.011, 11.529], [-2.041, 6.007, 11.529], [-7.142, 1.001, 11.529], [-6.122, 8.01, 11.529], [-5.102, 5.006, 11.529], [-7.142, 6.007, 11.536], [-6.122, 3.004, 11.536], [-5.102, 0.0, 11.536], [-4.081, 7.008, 11.536], [0.0, 5.006, 11.536], [-9.183, 2.002, 11.536], [-8.162, 9.011, 11.536], [-3.061, 4.005, 11.536], [-2.041, 1.001, 11.536], [-1.02, 8.01, 11.536], [0.0, 5.006, 9.328], [-9.183, 2.002, 9.328], [-8.162, 9.011, 9.328], [-7.142, 6.007, 9.328], [-3.061, 4.005, 9.328], [-2.041, 1.001, 9.328], [-1.02, 8.01, 9.328], [-6.122, 3.004, 9.328], [-5.102, 0.0, 9.328], [-4.081, 7.008, 9.328], [-6.122, 8.01, 9.267], [-5.102, 5.006, 9.267], [-4.081, 2.002, 9.267], [-3.061, 9.011, 9.267], [-9.183, 7.008, 9.267], [-8.162, 4.005, 9.267], [-7.142, 1.001, 9.267], [-2.041, 6.007, 9.267], [-1.02, 3.004, 9.267], [-10.203, 0.0, 9.267], [-9.183, 7.008, 7.206], [-8.162, 4.005, 7.206], [-7.142, 1.001, 7.206], [-6.122, 8.01, 7.206], [-2.041, 6.007, 7.206], [-1.02, 3.004, 7.206], [-10.203, 0.0, 7.206], [-5.102, 5.006, 7.206], [-4.081, 2.002, 7.206], [-3.061, 9.011, 7.206], [-5.102, 0.0, 7.0], [-4.081, 7.008, 7.0], [-3.061, 4.005, 7.0], [-2.041, 1.001, 7.0], [-8.162, 9.011, 7.0], [-7.142, 6.007, 7.0], [-6.122, 3.004, 7.0], [-1.02, 8.01, 7.0], [0.0, 5.006, 7.0], [-9.183, 2.002, 7.0]]}, "structure_after_dft": {"cell_A": [[0.0, 10.012, 0.0], [-10.203, 0.0, 0.0], [0.0, 0.0, 31.691]], "symbols": ["Ti", "Ti", "S", "S", "S", "S", "S", "S", "Ti", "Ti", "S", "S", "S", "S", "S", "S", "Ti", "Ti", "S", "S", "S", "S", "S", "S", "Ti", "Ti", "S", "S", "S", "S", "S", "S", "Ti", "Ti", "S", "S", "S", "S", "S", "S", "Ti", "Ti", "S", "S", "S", "S", "S", "S", "Nb", "Nb", "Nb", "Nb", "Nb", "Nb", "Nb", "Nb", "Nb", "Nb", "C", "C", "C", "C", "C", "C", "C", "C", "C", "C", "Nb", "Nb", "Nb", "Nb", "Nb", "Nb", "Nb", "Nb", "Nb", "Nb", "C", "C", "C", "C", "C", "C", "C", "C", "C", "C", "Nb", "Nb", "Nb", "Nb", "Nb", "Nb", "Nb", "Nb", "Nb", "Nb", "C", "C", "C", "C", "C", "C", "C", "C", "C", "C", "Nb", "Nb", "Nb", "Nb", "Nb", "Nb", "Nb", "Nb", "Nb", "Nb", "C", "C", "C", "C", "C", "C", "C", "C", "C", "C", "Nb", "Nb", "Nb", "Nb", "Nb", "Nb", "Nb", "Nb", "Nb", "Nb", "C", "C", "C", "C", "C", "C", "C", "C", "C", "C"], "positions_A": [[-12.125, 9.027, 23.125], [-10.363, 11.58, 20.499], [-12.137, 10.61, 19.025], [-10.44, 10.025, 24.661], [-11.744, 12.609, 18.782], [-10.385, 13.04, 24.624], [-12.074, 11.56, 22.254], [-10.409, 9.037, 21.359], [-12.106, 14.049, 23.122], [-10.456, 16.544, 20.461], [-12.149, 15.682, 18.732], [-10.406, 15.074, 24.618], [-12.204, 17.696, 19.105], [-10.442, 18.002, 24.629], [-12.155, 16.526, 22.203], [-10.401, 14.047, 21.349], [-8.731, 9.012, 23.158], [-7.058, 11.538, 20.642], [-8.783, 10.519, 18.98], [-7.024, 10.038, 24.644], [-8.45, 12.538, 19.005], [-6.979, 13.045, 24.632], [-8.73, 11.514, 22.319], [-7.04, 9.022, 21.355], [-8.7, 14.051, 23.125], [-7.052, 16.531, 20.427], [-8.738, 15.417, 19.076], [-7.002, 15.079, 24.602], [-8.855, 17.432, 18.737], [-7.019, 18.015, 24.647], [-8.73, 16.558, 22.208], [-6.972, 14.026, 21.336], [-5.328, 9.026, 23.132], [-3.58, 11.574, 20.528], [-5.42, 10.543, 19.165], [-3.628, 10.041, 24.634], [-4.8, 12.423, 18.615], [-3.578, 13.039, 24.629], [-5.279, 11.566, 22.286], [-3.629, 9.051, 21.358], [-5.286, 14.05, 23.124], [-3.659, 16.551, 20.421], [-5.328, 15.503, 18.831], [-3.606, 15.076, 24.618], [-5.45, 17.56, 18.833], [-3.625, 18.018, 24.618], [-5.338, 16.54, 22.186], [-3.584, 14.042, 21.304], [-3.039, 9.012, 15.908], [-2.034, 5.977, 15.952], [-1.037, 2.977, 15.95], [0.014, 0.006, 15.904], [-6.092, 8.023, 15.936], [-5.126, 5.021, 15.941], [-4.109, 2.017, 15.944], [-9.166, 7.041, 15.946], [-8.184, 4.001, 15.922], [-7.151, 0.996, 15.892], [-9.196, 1.996, 16.016], [-8.148, 9.022, 16.022], [-7.14, 6.014, 16.029], [-6.158, 3.014, 16.011], [-2.044, 1.001, 16.007], [-1.013, 8.019, 16.036], [-10.198, 5.001, 16.038], [-5.095, -0.0, 16.042], [-4.064, 7.009, 16.019], [-3.075, 4.004, 16.039], [-2.041, 1.001, 13.796], [-1.02, 8.01, 13.796], [-10.203, 5.006, 13.796], [-9.183, 2.002, 13.796], [-5.102, 0.0, 13.796], [-4.081, 7.008, 13.796], [-3.061, 4.005, 13.796], [-8.162, 9.011, 13.796], [-7.142, 6.007, 13.796], [-6.122, 3.004, 13.796], [-8.162, 4.005, 13.803], [-7.142, 1.001, 13.803], [-6.122, 8.01, 13.803], [-5.102, 5.006, 13.803], [-1.02, 3.004, 13.803], [-10.203, 0.0, 13.803], [-9.183, 7.008, 13.803], [-4.081, 2.002, 13.803], [-3.061, 9.011, 13.803], [-2.041, 6.007, 13.803], [-1.02, 3.004, 11.561], [-10.203, 0.0, 11.561], [-9.183, 7.008, 11.561], [-8.162, 4.005, 11.561], [-4.081, 2.002, 11.561], [-3.061, 9.011, 11.561], [-2.041, 6.007, 11.561], [-7.142, 1.001, 11.561], [-6.122, 8.01, 11.561], [-5.102, 5.006, 11.561], [-7.142, 6.007, 11.56], [-6.122, 3.004, 11.56], [-5.102, 0.0, 11.56], [-4.081, 7.008, 11.56], [0.0, 5.006, 11.56], [-9.183, 2.002, 11.56], [-8.162, 9.011, 11.56], [-3.061, 4.005, 11.56], [-2.041, 1.001, 11.56], [-1.02, 8.01, 11.56], [0.0, 5.006, 9.338], [-9.183, 2.002, 9.338], [-8.162, 9.011, 9.338], [-7.142, 6.007, 9.338], [-3.061, 4.005, 9.338], [-2.041, 1.001, 9.338], [-1.02, 8.01, 9.338], [-6.122, 3.004, 9.338], [-5.102, 0.0, 9.338], [-4.081, 7.008, 9.338], [-6.122, 8.01, 9.313], [-5.102, 5.006, 9.313], [-4.081, 2.002, 9.313], [-3.061, 9.011, 9.313], [-9.183, 7.008, 9.313], [-8.162, 4.005, 9.313], [-7.142, 1.001, 9.313], [-2.041, 6.007, 9.313], [-1.02, 3.004, 9.313], [-10.203, 0.0, 9.313], [-9.183, 7.008, 7.227], [-8.162, 4.005, 7.227], [-7.142, 1.001, 7.227], [-6.122, 8.01, 7.227], [-2.041, 6.007, 7.227], [-1.02, 3.004, 7.227], [-10.203, 0.0, 7.227], [-5.102, 5.006, 7.227], [-4.081, 2.002, 7.227], [-3.061, 9.011, 7.227], [-5.102, 0.0, 7.064], [-4.081, 7.008, 7.064], [-3.061, 4.005, 7.064], [-2.041, 1.001, 7.064], [-8.162, 9.011, 7.064], [-7.142, 6.007, 7.064], [-6.122, 3.004, 7.064], [-1.02, 8.01, 7.064], [0.0, 5.006, 7.064], [-9.183, 2.002, 7.064]]}}], "notes_on_the_results": {"notes": ["in the second cell, the atoms of the sheet's lowest plane lie from 2.64 to 3.19 Å over the contact's top plane, and the barriers are means over places that differ by up to 0.09 eV", "in the slab's own method the sheet's conduction edge lies at −0.26 eV from the Fermi level, so with 0.1 eV of smearing electrons enter that band and hold the Fermi level there; the electron barrier uses HSE06's edge with its spin–orbit shift, which lies at +0.37 eV from that one", "a bond in the sheet has changed by over 10%, so the barriers only say where the free sheet's edges would lie"]}, "run_times": ["starting structure from the learned potential PET-MAD, 2 runs (128 to 148 atoms): 69 to 82 s each on 16 vCPUs (Intel Xeon).", "r²SCAN+rVV10 relaxation in our DFT code, 2 runs (128 to 148 atoms): 371 to 468 s each on 60 vCPUs (AMD EPYC).", "r²SCAN+rVV10 single point in our DFT code, 2 runs (128 to 148 atoms): 107 to 188 s each on 60 vCPUs (AMD EPYC).", "r²SCAN+rVV10 single points on the whole and its two parts in our DFT code, 2 runs (128 to 148 atoms): 136 to 188 s each on 60 vCPUs (AMD EPYC)."]}